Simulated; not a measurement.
{"material": "amorphous Nb₀.₆Si₀.₄O₁.₄N₀.₆ on GaN", "family": "amorphous insulators on GaN and silicon carbide", "design": {"channel": "GaN", "host": "Nb", "guest": "Si", "share": 0.4, "nitrogen": 0.3}, "what": "one cell of amorphous Nb₀.₆Si₀.₄O₁.₄N₀.₆", "formula": "Nb21N21O49Si14", "method": "Quenched from the melt with the learned potential PET-MAD, which also gave the vibrations, and relaxed with its cell in r²SCAN (our DFT code). The gap with vibrations is from one snapshot, so its difference from the gap at rest is noisy. A gap is at Γ. It passes over one filled level for every 20 anions, and up to as many empty ones that are spread over fewer than ten atoms. The optical permittivity is from r²SCAN in VASP.", "check_against_measurements": {"summary": "Barriers for holes were compared with 18 photoemission values from three groups, mostly of simple oxides on GaN. A change of insulator within one group's values was 0.63 eV off, against 1.03 eV for predicting no change, but among the metal oxides alone it was hardly better than predicting no change. Barriers for electrons failed the same check (1.6 eV off, no better than no change), and oxynitrides, the interface's own dipole and the other properties are unchecked.", "properties": {"barrier for holes": {"bar": "missed, with an error in a change of 0.63 eV, where 0.5 was allowed and predicting no change gives 1.03", "least_change_taken_as_resolved": "0.65 eV"}}, "failed": {"barrier for electrons": "an error in a change of 1.63 eV, against a bar of 0.50 and 1.60 for predicting no change"}}, "known_limit": "Against 12 measured cases on GaN and SiC, ten of this method's conduction edges were within about 0.8 eV, as often high as low. MgO's was about 3 eV too low, and that of an oxide of Al and Ti 1.5 eV too high. So a change in the barrier for electrons between insulators was no better than predicting none.", "caveats": ["By our own rule, a cell is partly crystallised if its cations' strongest Bragg peak is over half a perfect crystal's. Glassy ones have 0.15 to 0.4 of it, and some lie between.", "The hybrid's gaps of these glasses can miss those of real films by about 2 eV either way. Silica's is 9.9 eV against a measured 8.9 (Afanas'ev and Stesmans, 2000), and MgO's barriers on GaN are 2.3 eV for holes and 0.1 for electrons, against a measured 1.2 and 2.8 (Supardan and colleagues, 2019)."], "quench_ps": 14.1, "partly_crystallised": false, "gap_ev": {"r2scan": 3.1, "hse06": 3.957, "dielectric_dependent_pbe0": 4.726, "dielectric_dependent_pbe0_with_vibrations": 4.434}, "cations": {"Nb": {"anions_around": 5.0, "median_bond_angstrom": 1.938}, "Si": {"anions_around": 4.0, "median_bond_angstrom": 1.64}}, "largest_force_left_ev_angstrom": 0.026, "structure_from_learned_potential": {"lattice_angstrom": [[11.819, 0.0, 0.0], [0.0, 11.819, 0.0], [0.0, 0.0, 11.819]], "sites_fractional": [["O", 0.1104, 0.9852, 0.7933], ["Nb", 0.9351, 0.1369, 0.1904], ["Si", 0.0942, 0.7833, 0.2957], ["O", 0.3659, 0.6633, 0.3846], ["Nb", 0.6781, 0.7072, 0.4595], ["Nb", 0.0196, 0.4632, 0.7831], ["N", 0.8932, 0.9031, 0.9004], ["O", 0.5199, 0.2713, 0.5374], ["O", 0.3916, 0.9182, 0.3341], ["N", 0.2314, 0.2974, 0.386], ["O", 0.6917, 0.1962, 0.4143], ["O", 0.5154, 0.5302, 0.036], ["O", 0.176, 0.4857, 0.7576], ["Si", 0.6262, 0.0271, 0.093], ["N", 0.4345, 0.7373, 0.1787], ["Si", 0.2205, 0.9728, 0.8757], ["Nb", 0.891, 0.7382, 0.8773], ["Si", 0.8914, 0.3441, 0.9902], ["Nb", 0.4599, 0.8909, 0.1817], ["Nb", 0.3118, 0.6554, 0.2375], ["O", 0.6141, 0.577, 0.3837], ["O", 0.808, 0.8356, 0.1024], ["O", 0.4311, 0.2695, 0.9471], ["N", 0.7566, 0.6656, 0.9239], ["N", 0.6792, 0.0078, 0.5092], ["Nb", 0.6919, 0.5491, 0.0102], ["Si", 0.2723, 0.5789, 0.7968], ["O", 0.57, 0.9055, 0.0613], ["O", 0.5762, 0.0779, 0.688], ["Si", 0.2185, 0.2186, 0.5066], ["N", 0.3, 0.2288, 0.1449], ["O", 0.2633, 0.0903, 0.9292], ["O", 0.8327, 0.2754, 0.8875], ["O", 0.5589, 0.8545, 0.744], ["O", 0.8792, 0.3193, 0.3851], ["Si", 0.8548, 0.2418, 0.7554], ["O", 0.3589, 0.9847, 0.109], ["Nb", 0.2447, 0.3493, 0.2393], ["Si", 0.708, 0.5328, 0.2903], ["O", 0.9461, 0.2575, 0.0815], ["O", 0.6344, 0.4397, 0.8867], ["O", 0.963, 0.7735, 0.2603], ["N", 0.3624, 0.5105, 0.8862], ["Si", 0.4231, 0.3459, 0.5958], ["Nb", 0.3735, 0.1441, 0.0406], ["N", 0.9355, 0.5937, 0.75], ["N", 0.3593, 0.6571, 0.7095], ["O", 0.306, 0.2707, 0.5972], ["O", 0.7823, 0.6712, 0.5796], ["Nb", 0.4834, 0.3984, 0.8775], ["O", 0.6156, 0.0038, 0.2342], ["O", 0.0826, 0.2437, 0.5279], ["N", 0.9122, 0.8069, 0.7149], ["O", 0.9991, 0.6789, 0.5387], ["O", 0.0314, 0.4744, 0.4482], ["Nb", 0.0399, 0.3248, 0.3878], ["O", 0.7031, 0.3949, 0.2836], ["Nb", 0.3453, 0.6201, 0.5423], ["Si", 0.8519, 0.9448, 0.0297], ["O", 0.4179, 0.4717, 0.544], ["O", 0.7488, 0.0379, 0.0342], ["O", 0.2882, 0.6202, 0.0606], ["Nb", 0.2941, 0.9293, 0.456], ["N", 0.2048, 0.5705, 0.5472], ["N", 0.7854, 0.1674, 0.2367], ["N", 0.1272, 0.9033, 0.3721], ["N", 0.0403, 0.1604, 0.3118], ["O", 0.5386, 0.1271, 0.0682], ["O", 0.9949, 0.4219, 0.9343], ["O", 0.8965, 0.1093, 0.7602], ["Nb", 0.1615, 0.7346, 0.0173], ["Si", 0.4086, 0.604, 0.9891], ["Nb", 0.7313, 0.0243, 0.3566], ["O", 0.0881, 0.3813, 0.2379], ["O", 0.3206, 0.49, 0.2355], ["N", 0.5605, 0.7808, 0.5259], ["O", 0.1793, 0.8847, 0.9749], ["O", 0.4173, 0.9837, 0.5536], ["N", 0.1817, 0.7572, 0.1828], ["N", 0.4449, 0.7295, 0.9322], ["O", 0.9556, 0.0048, 0.0996], ["O", 0.9922, 0.9938, 0.5814], ["N", 0.7037, 0.6087, 0.165], ["Nb", 0.6435, 0.1761, 0.5844], ["Nb", 0.8082, 0.7398, 0.2335], ["Nb", 0.0301, 0.0266, 0.4224], ["Si", 0.0867, 0.5963, 0.4746], ["N", 0.7493, 0.2528, 0.6641], ["O", 0.3184, 0.9128, 0.8029], ["O", 0.2169, 0.0806, 0.4898], ["O", 0.4603, 0.3592, 0.7282], ["N", 0.7265, 0.8223, 0.3428], ["O", 0.8036, 0.4338, 0.0431], ["Nb", 0.9631, 0.9659, 0.7388], ["Nb", 0.5585, 0.932, 0.5992], ["N", 0.8906, 0.9974, 0.3513], ["O", 0.2834, 0.8004, 0.5323], ["Nb", 0.4218, 0.7885, 0.7941], ["O", 0.1996, 0.6727, 0.8687], ["Si", 0.9058, 0.6857, 0.638], ["Si", 0.7615, 0.278, 0.3274], ["O", 0.1256, 0.663, 0.3603], ["O", 0.0087, 0.7011, 0.9912], ["O", 0.9588, 0.3318, 0.7186], ["O", 0.8205, 0.6012, 0.3394]]}, "structure_after_r2scan": {"lattice_angstrom": [[11.838, -0.104, -0.14], [-0.104, 11.431, 0.036], [-0.14, 0.036, 12.237]], "sites_fractional": [["O", 0.1042, 0.9937, 0.8065], ["Nb", 0.9364, 0.1376, 0.182], ["Si", 0.0941, 0.7793, 0.2914], ["O", 0.346, 0.6744, 0.3832], ["Nb", 0.6726, 0.7008, 0.4579], ["Nb", 0.0192, 0.459, 0.7815], ["N", 0.8845, 0.8959, 0.9137], ["O", 0.5193, 0.2782, 0.5381], ["O", 0.3977, 0.922, 0.3256], ["N", 0.2347, 0.3035, 0.3855], ["O", 0.6918, 0.1909, 0.4129], ["O", 0.5156, 0.5318, 0.0316], ["O", 0.1735, 0.4878, 0.7528], ["Si", 0.6306, 0.0382, 0.1008], ["N", 0.4494, 0.7357, 0.1816], ["Si", 0.2163, 0.9787, 0.8845], ["Nb", 0.8903, 0.7376, 0.8796], ["Si", 0.8909, 0.3421, 0.9804], ["Nb", 0.4687, 0.8959, 0.1817], ["Nb", 0.323, 0.6562, 0.2351], ["O", 0.6087, 0.5698, 0.3767], ["O", 0.7899, 0.8369, 0.1127], ["O", 0.4299, 0.2667, 0.9464], ["N", 0.7569, 0.6626, 0.9299], ["N", 0.687, 0.0006, 0.5127], ["Nb", 0.6906, 0.5456, 0.0127], ["Si", 0.2693, 0.5825, 0.7986], ["O", 0.5682, 0.9174, 0.0599], ["O", 0.5802, 0.078, 0.6782], ["Si", 0.2234, 0.2207, 0.4997], ["N", 0.3021, 0.2334, 0.1497], ["O", 0.2582, 0.0982, 0.9419], ["O", 0.8328, 0.2706, 0.8789], ["O", 0.5527, 0.8524, 0.7344], ["O", 0.8817, 0.3168, 0.3802], ["Si", 0.8508, 0.2386, 0.7503], ["O", 0.3593, 0.9855, 0.1106], ["Nb", 0.2461, 0.3516, 0.2415], ["Si", 0.7039, 0.5274, 0.2891], ["O", 0.9466, 0.2559, 0.0721], ["O", 0.6326, 0.4351, 0.8918], ["O", 0.9626, 0.7773, 0.2501], ["N", 0.361, 0.5113, 0.8843], ["Si", 0.4244, 0.3515, 0.5982], ["Nb", 0.3748, 0.1465, 0.0489], ["N", 0.9287, 0.5859, 0.747], ["N", 0.3506, 0.6663, 0.7128], ["O", 0.3046, 0.275, 0.5939], ["O", 0.7781, 0.6733, 0.5783], ["Nb", 0.4811, 0.397, 0.8742], ["O", 0.621, 0.0001, 0.2351], ["O", 0.0839, 0.2249, 0.5106], ["N", 0.9094, 0.8083, 0.7197], ["O", 0.9948, 0.6791, 0.549], ["O", 0.0319, 0.4685, 0.4601], ["Nb", 0.0416, 0.3275, 0.3811], ["O", 0.701, 0.3858, 0.2802], ["Nb", 0.3435, 0.6342, 0.5457], ["Si", 0.8437, 0.9406, 0.0364], ["O", 0.4184, 0.4832, 0.5517], ["O", 0.7511, 0.0472, 0.0403], ["O", 0.2939, 0.6183, 0.0606], ["Nb", 0.3018, 0.9304, 0.4427], ["N", 0.204, 0.5816, 0.5475], ["N", 0.792, 0.1573, 0.2412], ["N", 0.133, 0.9045, 0.365], ["N", 0.0404, 0.1591, 0.3022], ["O", 0.5413, 0.1414, 0.0851], ["O", 0.9952, 0.4222, 0.9289], ["O", 0.8814, 0.0991, 0.7494], ["Nb", 0.1619, 0.7282, 0.02], ["Si", 0.4086, 0.6065, 0.9855], ["Nb", 0.7362, 0.0093, 0.3641], ["O", 0.0888, 0.3912, 0.242], ["O", 0.3354, 0.4874, 0.2356], ["N", 0.5519, 0.7679, 0.522], ["O", 0.1796, 0.8835, 0.9793], ["O", 0.4317, 0.9911, 0.5317], ["N", 0.1822, 0.7457, 0.1858], ["N", 0.4425, 0.7366, 0.9294], ["O", 0.9521, 0.9938, 0.1082], ["O", 0.0151, 0.9939, 0.5842], ["N", 0.7066, 0.6034, 0.167], ["Nb", 0.6445, 0.1795, 0.5774], ["Nb", 0.807, 0.7378, 0.2371], ["Nb", 0.0414, 0.031, 0.4207], ["Si", 0.0802, 0.6001, 0.482], ["N", 0.7484, 0.2616, 0.6576], ["O", 0.3136, 0.9257, 0.8106], ["O", 0.2313, 0.0798, 0.4803], ["O", 0.4592, 0.3586, 0.7279], ["N", 0.7233, 0.8195, 0.3461], ["O", 0.8045, 0.4283, 0.0369], ["Nb", 0.9698, 0.9682, 0.7246], ["Nb", 0.5609, 0.9274, 0.5921], ["N", 0.8951, 0.9905, 0.3782], ["O", 0.2892, 0.8118, 0.5374], ["Nb", 0.4167, 0.7989, 0.7963], ["O", 0.1969, 0.6716, 0.874], ["Si", 0.9002, 0.6841, 0.6419], ["Si", 0.7629, 0.2693, 0.3262], ["O", 0.1038, 0.662, 0.3665], ["O", 0.0101, 0.6934, 0.9912], ["O", 0.9637, 0.3204, 0.7178], ["O", 0.8155, 0.5975, 0.3429]]}, "run_times": ["r²SCAN and HSE06 on the channel's crystal in our DFT code (4 atoms): 11 s on 16 vCPUs (Intel Xeon).", "melt, quench and vibrations of the glass with PET-MAD, 6 runs (105 atoms): 771 to 2,926 s each on 4 vCPUs (AMD EPYC, Intel Xeon).", "r²SCAN relaxation of the glass in our DFT code, 6 runs (105 atoms): 146 to 592 s each on 16 vCPUs (AMD EPYC, Intel Xeon).", "levels of the glass in our DFT code, once with HSE06 and twice with dielectric-dependent PBE0, 6 runs (105 atoms): 245 to 560 s each on 16 vCPUs (AMD EPYC, Intel Xeon).", "melt and quench of the insulator on the channel with PET-MAD, 10 runs (290 atoms): 777 to 7,486 s each on 16 vCPUs (AMD EPYC, Intel Xeon).", "r²SCAN relaxation of the stack in our DFT code, 10 runs (380 atoms): 376 to 1,000 s each on 16 vCPUs (AMD EPYC, Intel Xeon)."]}